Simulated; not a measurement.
{"formula": "CsCdCl3", "space_group": "Pm-3m", "property": "infrared spectrum", "method": {"name": "r²SCAN+rVV10, from the harmonic vibrations at Γ and the Born charges, with the response to a field in r²SCAN", "program": "dft", "known_error": "In our tests of r²SCAN on 200 measured infrared and Raman lines of 41 crystals, half of the frequencies were within 1.6% and nine in ten within 7%, soft ones worst, but no intensity was compared with a measurement."}, "notes": ["By symmetry, the optical modes are 3T1u, seen in infrared spectra alone; and T2u, seen in neither.", "Only a few kinds of bond are examined in naming a mode's motion, so it may also stretch others.", "The lines are at their harmonic, transverse frequencies. Stability away from Γ wasn't calculated. Intensities are areas, averaged over directions and for a mole of the formula as it's written. A relative one has the largest as 100, and is null where symmetry forbids the line. Only the main shares of the kinetic energy are given.", "The remaining notes are on the crystal's structure and ground state.", "The gap of a halide in r²SCAN+rVV10 is typically 25 to 35% too narrow, by our tests."], "caution": "Some of these results are doubtful; see the notes after them.", "structure": {"cell": {"a": 5.218}, "sites": [["Cs", "1a", 0, 0, 0], ["Cd", "1b", 0.5, 0.5, 0.5], ["Cl", "3c", 0, 0.5, 0.5]], "relaxed_in": "r²SCAN+rVV10", "starting_structure": "a calculated one from the Materials Project"}, "values": {"infrared_active_lines": 3, "strongest_line_cm-1": 246, "its_intensity_km_per_mol": 387, "total_intensity_km_per_mol": 749, "highest_polar_longitudinal_frequency_cm-1": 280, "lines": [{"frequency_cm-1": 55, "symmetry": "T1u", "relative_intensity": 0, "raman_active": false, "kinetic_energy": "Cs 50%, Cd 44%"}, {"frequency_cm-1": 88, "symmetry": "T2u", "relative_intensity": null, "raman_active": false, "kinetic_energy": "Cl 100%"}, {"frequency_cm-1": 90, "symmetry": "T1u", "relative_intensity": 93, "raman_active": false, "kinetic_energy": "Cl 75%"}, {"frequency_cm-1": 246, "symmetry": "T1u", "relative_intensity": 100, "raman_active": false, "kinetic_energy": "Cl 89%", "motion": "stretches Cd–Cl"}]}, "ground_state": {"method": "r²SCAN+rVV10", "program": "dft", "energy_above_hull_meV_per_atom": 0, "magnetic_order": "none"}, "notes_on_the_results": {"notes": ["The second strongest line, at 90 cm⁻¹, is 93% as strong as the strongest, so a small error could make them change places.", "The Born charges, as means over directions and each element's atoms, are 1.32 for Cs, 2.67 for Cd and −1.33 for Cl. A line's dipole needn't follow from the mean Born charges, since their principal values run from −2.16 to −0.92 for Cl. A flat surface's strongest phonon polariton, at which the permittivity is −1, lies at 271 cm⁻¹."]}, "run_times": {"this_property": ["r²SCAN+rVV10 finite-difference Γ-point phonons with their ground state (5 atoms, 54 k-points): 17 s on 4 vCPUs (AMD EPYC).", "r²SCAN DFPT permittivity and Born charges with their ground state (5 atoms, 54 k-points, further k-points of its own for the field's response): 15 s on 4 vCPUs (AMD EPYC).", "Together these used 2.1 vCPU-minutes."]}}